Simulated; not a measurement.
{"formula": "Ca3Pt5Al6", "space_group": "Pmmn", "property": "electric field gradients and quadrupole couplings", "method": {"name": "r²SCAN", "program": "dft", "known_error": "These runs use's own PAW data, which differ from the ground state's."}, "notes": ["The gradients are for atoms at rest. Vzz is the tensor's principal value of largest size. A coupling is the size of eQVzz/h, for the isotope's tabulated quadrupole moment Q (Stone, IAEA, INDC(NDS)-0833, 2021). A site's number counts its element's sites in the structure's order.", "Spin–orbit coupling is left out, which can move the gradients at and beside Pt. In our tests it moved some heavy elements' by next to nothing, and Bi's in Bi₂Se₃ by over half."], "caution": "Some of these results are doubtful; see the notes after them.", "structure": {"origin_choice": 2, "cell": {"a": 4.201, "b": 12.78, "c": 9.467}, "sites": [["Ca", "2a", 0.25, 0.25, 0.2325], ["Ca", "4e", 0.25, 0.5547, 0.2518], ["Pt", "2a", 0.25, 0.25, 0.6904], ["Pt", "4e", 0.25, 0.1345, 0.9584], ["Pt", "4e", 0.25, 0.5917, 0.6326], ["Al", "2b", 0.25, 0.75, 0.0809], ["Al", "2b", 0.25, 0.75, 0.4672], ["Al", "4e", 0.25, 0.0942, 0.5152], ["Al", "4e", 0.25, 0.565, 0.9183]], "relaxed_in": "r²SCAN", "starting_structure": "a calculated one from the Alexandria database"}, "values": {"sites": {"Ca1": {"Vzz_1e21_V_per_m2": -1.36, "asymmetry": 0.72, "isotope": "43Ca", "quadrupole_coupling_size_MHz": 1.34, "highest_NQR_line_MHz": 0.271}, "Ca2": {"Vzz_1e21_V_per_m2": 2.91, "asymmetry": 0.23, "isotope": "43Ca", "quadrupole_coupling_size_MHz": 2.87, "highest_NQR_line_MHz": 0.612}, "Pt1": {"Vzz_1e21_V_per_m2": -7.95, "asymmetry": 0.78, "Vzz_axis": "along c"}, "Pt2": {"Vzz_1e21_V_per_m2": 23.5, "asymmetry": 0.12, "Vzz_axis": "at 73° to its shortest bond (to Al)"}, "Pt3": {"Vzz_1e21_V_per_m2": -16.3, "asymmetry": 0.15, "Vzz_axis": "at 59° to its shortest bond (to Al)"}, "Al1": {"Vzz_1e21_V_per_m2": 3.74, "asymmetry": 0.45, "isotope": "27Al", "quadrupole_coupling_size_MHz": 13.3, "highest_NQR_line_MHz": 3.84}, "Al2": {"Vzz_1e21_V_per_m2": 0.32, "asymmetry": 0.99, "isotope": "27Al", "quadrupole_coupling_size_MHz": 1.12, "highest_NQR_line_MHz": 0.296}, "Al3": {"Vzz_1e21_V_per_m2": 1.12, "asymmetry": 0.42, "isotope": "27Al", "quadrupole_coupling_size_MHz": 3.97, "highest_NQR_line_MHz": 1.15}, "Al4": {"Vzz_1e21_V_per_m2": 1.02, "asymmetry": 0.94, "isotope": "27Al", "quadrupole_coupling_size_MHz": 3.6, "highest_NQR_line_MHz": 0.961}}}, "ground_state": {"method": "r²SCAN", "program": "dft", "energy_above_hull_meV_per_atom": 18, "magnetic_order": "none"}, "notes_on_the_results": {"notes": ["At Pt1, a coarser mesh of k-points changes the gradient by 9%.", "At Pt3, a coarser mesh of k-points changes the gradient by 6%.", "By Löwdin's projections in the DFT code, Pt1's d orbitals hold 9.05 electrons, and dxy + dx²−y² − (dxz + dyz)/2 − dz² is +0.05, with z along the axis of Vzz; Pt2's d orbitals hold 9.09 electrons, and dxy + dx²−y² − (dxz + dyz)/2 − dz² is −0.10, with z along the axis of Vzz; Pt3's d orbitals hold 9.08 electrons, and dxy + dx²−y² − (dxz + dyz)/2 − dz² is +0.04, with z along the axis of Vzz. These counts move charge from anions to cations, so they compare only between sites with like neighbours, and to about 0.03 electron. A positive imbalance makes Vzz more positive, but uneven p orbitals, which aren't counted, often outweigh it.", "The gradient at Pt1, Pt2 and Pt3 is what is left of large parts that cancel.", "At Ca1, Ca2, Al1, Al2, Al3 and Al4, a coarser mesh of k-points may change the gradient by up to a quarter, or by 0.04 × 10²¹ V/m² where it is small.", "We haven't compared a gradient at Pt1, Pt2 and Pt3 with measurement, so the known error doesn't cover it.", "Where the asymmetry is near 1, Vzz's sign and axis say little."]}, "run_times": {"this_property": ["r²SCAN single point with electric field gradients (28 atoms, 192 k-points): 59 s on 4 vCPUs (Intel Xeon).", "r²SCAN single point with electric field gradients on a coarser k-mesh as a check (28 atoms, 120 k-points): 74 s on 4 vCPUs (Intel Xeon).", "r²SCAN single point (28 atoms, 192 k-points): 22 s on 16 vCPUs (AMD EPYC).", "Together these used 15 vCPU-minutes."]}}